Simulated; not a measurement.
{"formula": "PrB6", "space_group": "Pm-3m", "property": "relaxed structure and ground state", "method": {"name": "vdW-DF2", "program": "VASP 6.6.1", "in_general": "The crystal is relaxed with density functional theory in VASP, a plane-wave PAW code, using vdW-DF2, a nonlocal van der Waals functional, with spin. DFT starts from a learned potential's guess (PET-MAD or PET-OMat) where that lies near the starting structure, and from the starting structure too where the guess goes far. A few collinear magnetic orders are tried wherever a moment survives, and the relaxation keeps the starting symmetry unless such an order lowers it. All this is at 0 K, for perfectly ordered crystals, without zero-point energy, spin–orbit coupling or a Hubbard U. VASP gives the energies, forces and stresses, and our own optimiser moves the atoms and the cell, with the stress corrected for the finite cutoff.", "caveats": ["Holding 4f in the core can leave false steps in formation energy against La and Lu, which keep it in the valence. We haven't measured them in vdW-DF2. A frozen 4f shell overstates the lanthanides' contraction. In our r²SCAN tests against measured cells, insulators' volumes were typically 2% too large with Pr or Nd and 1 to 2% too small with Dy to Tm, against 0.5% too large with Y, La or Lu.", "Our PAW files hold the 4f electrons of Pr in the core, as those of a trivalent ion, so its 4f moments and levels are left out unless a method treats that shell by name."]}, "notes": ["Pr is calculated as trivalent, with its 4f electrons held in the core, so their moment and levels are left out.", "Holding 4f in the core can leave false steps in formation energy against La and Lu, which keep it in the valence. We haven't measured them in vdW-DF2. A frozen 4f shell overstates the lanthanides' contraction. In our r²SCAN tests against measured cells, insulators' volumes were typically 2% too large with Pr or Nd and 1 to 2% too small with Dy to Tm, against 0.5% too large with Y, La or Lu."], "structure": {"cell": {"a": 4.18}, "sites": [["Pr", "1a", 0, 0, 0], ["B", "6f", 0.2004, 0.5, 0.5]], "relaxed_in": "vdW-DF2", "starting_structure": "a measured one from the Crystallography Open Database", "before_relaxation": {"space_group": "Pm-3m", "cell": {"a": 4.121}, "sites": [["Pr", "1a", 0, 0, 0], ["B", "6f", 0.207, 0.5, 0.5]]}}, "values": {"volume_Å3_per_atom": 10.43, "density_g_per_cm3": 4.68, "formation_energy_eV_per_atom": -0.478, "band_gap_eV": 0.0, "magnetic_order_without_4f_moments": "none"}, "measured": ["Measured at an unlisted temperature: a = 4.121 Å (Wyckoff, The Structure of Crystals, supplement to the second edition, 1935; COD 5910067). Cells that old were often given in kX units, and so may be 0.2% too short. The relaxed volume is 4.4% larger. In the measured cell, the relaxed fractional coordinates put every atom within 0.03 Å of its measured place."], "notes_on_the_results": {"notes": ["Relaxed PrB₆: space group Pm-3m, 7 atoms in the primitive cell, 10.43 Å³ per atom, 4.68 g/cm³", "Neighbours: Pr has 24 B at 3.07 Å. B has 5 B (1 at 1.68 and 4 at 1.77 Å) and 4 Pr at 3.07 Å.", "Formation energy: −0.478 eV per atom, from double hcp Pr (space group P6_3/mmc) and α-rhombohedral B (space group R-3m).", "Magnetism: no moments survive from a start with parallel spins. Pr's 4f moment is left out, since its 4f electrons are held in the core.", "Band gap (vdW-DF2): none, so it is a metal. The density of states at the Fermi level, averaged over about 0.1 eV, is 0.12 per eV per atom."]}, "run_times": {"this_calculation": ["VASP, vdW-DF2 single point, 2 runs (7 atoms): 14 s (54 k-points, spin-polarised, light settings) and 18 s (686 k-points) on 16 vCPUs.", "The learned potential PET-OMat, finite-difference Hessian to precondition DFT's relaxation (7 atoms): 13 s on 4 vCPUs (AMD EPYC).", "VASP, vdW-DF2 relaxation (7 atoms, 256 k-points, 4 steps): 31 s on 16 vCPUs (AMD EPYC).", "VASP, vdW-DF2 single point with band energies (7 atoms, 686 k-points, bands at 78 k-points): 21 s on 16 vCPUs (Intel Xeon).", "Together these used 23 vCPU-minutes."]}}